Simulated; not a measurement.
{"formula": "MnGa2O4", "space_group": "Fd-3m", "property": "electric field gradients and quadrupole couplings", "method": {"name": "r²SCAN+U (U = 1.7 eV on Mn)", "program": "dft", "known_error": "In our tests on 74 crystals, none a known magnet or with a U, 83 quadrupole couplings lay typically 10% from the measured ones, but small ones can be far off, and in four salts with nearly degenerate d orbitals Fe's Mössbauer splittings were mostly 1.6 to 3 times too large."}, "notes": ["The gradients are for atoms at rest. Vzz is the tensor's principal value of largest size. A coupling is the size of eQVzz/h, for the isotope's tabulated quadrupole moment Q (Stone, IAEA, INDC(NDS)-0833, 2021).", "The gradients are those of the magnetic state, whose order, uneven filling of the orbitals or slight distortion can give a site a gradient or an asymmetry that the structure's symmetry forbids. Where it makes a site's atoms differ, the largest is given. An NQR line leaves out the hyperfine field of that order, which would split it.", "The remaining notes are on the crystal's structure and ground state.", "In our tests on oxides of divalent Mn or Ni, the gap in r²SCAN with a U was mostly too narrow, by up to 1.8 eV.", "r²SCAN+U can choose the wrong magnetic order, or give one to a crystal that really has none."], "structure": {"origin_choice": 2, "cell": {"a": 8.454}, "sites": [["Mn", "8a", 0.125, 0.125, 0.125], ["Ga", "16d", 0.5, 0.5, 0.5], ["O", "32e", 0.2642, 0.2642, 0.2642]], "relaxed_in": "r²SCAN+U (U = 1.7 eV on Mn)", "starting_structure": "a calculated one from the Open Quantum Materials Database"}, "values": {"sites": {"Mn": {"Vzz_1e21_V_per_m2": 0.0}, "Ga": {"Vzz_1e21_V_per_m2": -2.93, "asymmetry": 0.0, "Vzz_axis": "along ⟨111⟩", "isotope": "69Ga", "quadrupole_coupling_size_MHz": 12.1, "highest_NQR_line_MHz": 6.05}, "O": {"Vzz_1e21_V_per_m2": -1.41, "asymmetry": 0.0, "isotope": "17O", "quadrupole_coupling_size_MHz": 0.875, "highest_NQR_line_MHz": 0.263}}}, "ground_state": {"method": "r²SCAN+U", "program": "dft", "energy_above_hull_meV_per_atom": 0, "magnetic_order": "antiferromagnetic"}, "notes_on_the_results": {"notes": ["By Löwdin's projections, Ga's p orbital along the axis of Vzz holds 0.43 electrons, and the two across it 0.44 each on average. These counts move charge from anions to cations, so they compare only between sites with like neighbours, and to about 0.03 electron. So small an imbalance says little about the gradient."]}, "run_times": {"this_property": ["r²SCAN+U single point with electric field gradients (14 atoms, 7×7×7 k-mesh, spin-polarised): 20 s on 4 vCPUs (AMD EPYC).", "r²SCAN+U single point (14 atoms, 7×7×7 k-mesh, spin-polarised): 25 s on 4 vCPUs (AMD EPYC).", "Together these used 3.0 vCPU-minutes."]}}